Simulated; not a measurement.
{"film": "amorphous In–Ga–Zn oxide (In:Ga:Zn = 1:3:2)", "defect": "an oxygen vacancy", "method": "Plane-wave PAW DFT in VASP 6.6.1, with the potentials In_d, Ga_d_GW, Zn, O and H, at 450 eV, in a periodic amorphous cell of about 72 metal atoms, made self-consistent at the one k-point (¼, ¼, ¼). Each run begins with a rough one in PBEsol, which in a charged cell gives a BRMIX warning, as it starts from neutral atoms. Every run is a single point at a structure that r²SCAN relaxed in our DFT code, in a cell that a learned potential had quenched. A defect's structure is a minimum from a search about one site. It needn't be the lowest there, nor its charge the stable one. The cell has one defect for about 100 O, and a uniform background cancels any charge. Its O are matched to the perfect film's by the least movement, which also names any vacant site, and a distance from the defect is from the nearest of that site and its H. r²SCAN and LAK are meta-GGAs, and HSE06 is a screened hybrid. A shift is a core electron's binding energy, as XPS sees it, less its element's mean in the perfect cell. An initial-state shift has no hole, and is that of the depth of r²SCAN's 1s level, for the metals too. A shift with the hole comes from the cost in total energy of taking an electron from one atom's O 1s, In 3d, Ga 2p or Zn 2p shell and out of the cell, while the valence electrons relax, without spin, and the atoms and the other core electrons are held. That cost less the 1s level's depth is set against its mean over eight O, or two atoms of that metal, drawn at random from the perfect cell, and the difference is added to the initial-state shift. A defect's cell is aligned with the perfect one on the levels of the half of the atoms that lie furthest from the defect. The atoms described are any hydroxyl's O, the nearest metal to any H on metal and, where electrons are trapped, the nearby metal or pair of metals whose spheres gain most s electrons in r²SCAN. Beside an H, those must also match the metals that hold the electrons in our DFT code. If that leaves no O or no metal, the most changed one is added, which is that within 4 Å whose 1s level the defect moves most, up or down. In, Ga and Zn count as bonded to O within 2.65, 2.35 and 2.5 Å, and to H within 2.45, 2.2 and 2.25, and H to O within 1.3.", "film's_making": "The film is modelled by 8 cubic, periodic and stoichiometric cells of 168 atoms, with no surface and no hydrogen of their own. A learned potential cooled each from a melt, at 10 K/ps from 1,900 to 700 K, at no pressure. r²SCAN relaxed the cells to zero pressure, though a cube keeps a shear stress of about 1 GPa, and aged them: it put a vacancy (neutral, and +2) or a proton at each O, or a hydride beside each metal atom, relaxed, undid that and relaxed again, and kept any form that was over 0.04 eV lower with no O–O or metal–metal bond. A wider search can still find lower ones. A sputtered or ALD film isn't made so, and its structure may differ.", "known_errors": "An initial-state shift can have the wrong sign beside a defect: in our first 450 or so defects, r²SCAN's hole added 0.4 to 1.0 eV at a hydroxyl, and took 0.3 to 1.0 eV from a metal with trapped electrons, 0.2 ± 0.1 from a hydride's metal and 0.1 ± 0.2 from an O beside a vacancy. Beside a charged defect that was alone, with no free carriers, the shifts would be roughly 0.2 eV higher for each positive charge and lower for each negative one, which can be 100% of them, and that isn't added. The few drawn atoms leave the zero of the shifts with a hole unsure by about 0.04 eV, or 8% of a shift of 0.5 eV. In five defects' cells, a cutoff of 600 eV or four k-points moved r²SCAN's shifts by at most 0.01 eV, or 2% of their mean size. Between gases, such shifts were within about 5% of those of PySCF with all electrons, though each metal had only two or three gases. No larger cell was tried, and no second code has repeated a film.", "lab_check": "Against hydroxyls' measured O 1s shifts in eight crystalline hydroxides and oxyhydroxides, r²SCAN's were 14% (0.16 eV) off on average, mostly too small, which passes our bar of 25%. LAK's and HSE06's were 12% off. In amorphous InGaZnO₄, ZnGa₂O₄ and ZnAl₂O₄, seven separations of O 1s from a metal's line, less the same in that metal's own oxide, were 92% (0.23 eV) off in r²SCAN, which misses that bar, though the sources themselves scatter by 0.1 to 0.3 eV. The shifts of metal–metal bonds in GaSe and InSe had the right sign and were 33% too small, but are too few for a test. No shift at a vacancy or a hydride was checked.", "series": "XPS shifts: oxygen vacancies in amorphous In–Ga–Zn oxide (In:Ga:Zn = 1:3:2)", "cell": {"name": "cell 2, site 85", "atoms_with_no_defect": "In12 Ga36 Zn24 O96", "side_Å": 12.81, "film's_density_g/cm³": 5.48}, "charge": "0", "metals_about_the_vacant_site_in_the_perfect_film": "GaZn3", "atoms_within_4_Å_of_the_defect_or_described_below,_by_their_numbers_in_this_cell,_xyz_in_Å": "the vacant site: 0.00 0.00 0.00; Zn 60: -1.05 -0.80 0.48; Ga 14: -0.63 1.18 -0.90; Zn 69: 1.44 0.45 1.37; Zn 58: 1.32 -0.66 -1.42; O 122: 0.21 -1.35 2.12; O 130: 0.84 1.39 -2.12; O 78: 2.67 0.33 -0.24; O 121: -2.70 0.07 0.67; O 139: -0.84 -2.74 0.02; O 86: -0.32 -1.42 -2.52; O 118: -0.86 2.82 0.07; O 142: 1.98 -2.21 -0.18; O 165: 0.66 2.00 2.16; Ga 44: 0.73 -2.78 1.03; O 115: -2.35 0.99 -1.93; Ga 15: -1.17 2.68 2.05; Zn 70: -2.24 -0.96 -2.77; O 109: 2.86 -0.33 2.44; Ga 37: -0.58 -3.39 -1.73; In 10: 3.01 1.82 -1.66; O 98: 2.23 3.25 -0.17", "atoms": [{"line": "O 1s of atom 122", "is": "the most changed O within 4 Å", "neighbours_(and_how_many_O_each_metal_has)": "Ga at 1.85 Å (4 O), Ga at 1.87 Å (4 O), Zn at 2.14 Å (3 O), Zn at 2.31 Å (4 O)", "from_the_defect_Å": 2.53, "in_the_perfect_film": "Ga at 1.82 Å (4 O), Ga at 1.84 Å (4 O), Zn at 2.25 Å (5 O), Zn at 2.41 Å (5 O)", "moved_from_there_Å": 0.22, "initial-state_shift_in_r²SCAN_eV": 0.61, "of_which_the_change_from_the_perfect_film_eV": 0.55, "shift_with_the_hole_eV": {"r²SCAN": 0.5, "LAK": 0.48, "HSE06": 0.5}}, {"line": "Ga 2p of atom 14", "is": "a metal with a share of the trapped electrons", "neighbours": "O at 1.92, 1.93 and 2.01 Å; nearest metal Zn at 2.44 Å", "from_the_defect_Å": 1.61, "in_the_perfect_film": "O at 1.82, 1.88, 1.89 and 1.92 Å; nearest metal Zn at 2.87 Å", "moved_from_there_Å": 0.21, "s_electrons_gained_in_r²SCAN": 0.12, "initial-state_shift_in_r²SCAN_eV": 0.37, "of_which_the_change_from_the_perfect_film_eV": 0.15, "shift_with_the_hole_eV": {"r²SCAN": -0.2, "LAK": -0.21, "HSE06": -0.24}}, {"line": "Zn 2p of atom 60", "is": "a metal with a share of the trapped electrons", "neighbours": "O at 1.88, 2.01 and 2.14 Å; nearest metal Ga at 2.44 Å", "from_the_defect_Å": 1.4, "in_the_perfect_film": "O at 1.88, 1.98, 2.00, 2.25 and 2.29 Å; nearest metal Ga at 2.77 Å", "moved_from_there_Å": 0.62, "s_electrons_gained_in_r²SCAN": 0.09, "initial-state_shift_in_r²SCAN_eV": 0.76, "of_which_the_change_from_the_perfect_film_eV": 0.93, "shift_with_the_hole_eV": {"r²SCAN": -0.07, "LAK": -0.18, "HSE06": -0.12}}], "other_atoms_within_4_Å": {"columns": "the atom (and its neighbours), its distance from the defect in Å, its initial-state shift in r²SCAN, and the change in that from the perfect film, in eV", "rows": ["Zn 69 (4 O, was 5 O) 2.04 0.26 0.78", "Zn 58 (5 O, was 6 O) 2.04 0.18 0.65", "O 130 (InGaZn2) 2.67 0.01 0.15", "O 78 (InZn3) 2.70 -0.28 0.43", "O 121 (InGaZn) 2.78 -0.77 -0.14", "O 139 (Ga2Zn) 2.87 0.10 0.01", "O 86 (Ga2Zn2) 2.91 0.12 0.07", "O 118 (Ga3) 2.95 0.47 -0.07", "O 142 (InGaZn2) 2.97 -0.05 0.13", "O 165 (Ga2Zn) 3.01 -0.28 0.14", "Ga 44 (4 O) 3.05 0.10 0.23", "O 115 (Ga3Zn) 3.20 0.64 -0.20", "Ga 15 (5 O) 3.58 -0.03 -0.06", "Zn 70 (4 O) 3.69 0.52 -0.03", "O 109 (GaZn3, was GaZn2) 3.77 -0.14 0.14", "Ga 37 (5 O) 3.84 -0.09 -0.06", "In 10 (6 O) 3.89 -0.19 0.12", "O 98 (InGa2) 3.94 0.04 0.03"]}, "initial-state_shifts_in_r²SCAN_of_the_cell's_95_O": {"mean_change_from_the_perfect_film_of_the_12_within_4_Å_eV": 0.1, "greatest_eV": {"here": 1.12, "at_the_same_sites_in_the_perfect_film": 1.16}, "number_over_+0.8_eV": {"here": 1, "at_the_same_sites_in_the_perfect_film": 2}}, "mean_seconds_for_one_hole_on_16_vCPUs,_with_the_last_two_starting_from_r²SCAN's_orbitals": {"the start in PBEsol": 294, "r²SCAN": 520, "LAK": 485, "HSE06": 3208}, "run_times": ["r²SCAN ground state, with core levels and field gradients, in VASP, 2 runs (167 to 168 atoms): 660 to 709 s each on 16 vCPUs (AMD EPYC, Intel Xeon).", "single points with a core hole in r²SCAN, then LAK, then HSE06, in VASP, 3 runs (167 atoms): 3,984 to 5,153 s each on 16 vCPUs (AMD EPYC, Intel Xeon).", "LAK ground state, with core levels and field gradients, in VASP (167 atoms): 569 s on 16 vCPUs (Intel Xeon).", "HSE06 ground state, with core levels and field gradients, in VASP (167 atoms): 2,829 s on 16 vCPUs (AMD EPYC)."]}